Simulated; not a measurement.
{"formula": "La2OSe2", "space_group": "Cmc2_1", "property": "relaxed structure and formation energy", "method": {"name": "r²SCAN+rVV10", "program": "dft"}, "notes": ["A learned potential took the relaxation's first steps, and DFT finished it. No distortion of lower symmetry was looked for, except any that an order of spins or orbitals brings, so the crystal may be unstable against one.", "The hull is built from a list of measured and predicted phases of these elements, in the same method. Most of those were relaxed by a learned potential and then loosely by DFT, which in a few left the potential's cell as it was.", "A label such as La1 counts that element's sites, in the structure's order.", "The formation energy is relative to double hcp La, O₂ molecules and trigonal Se.", "The gap in r²SCAN+rVV10 is typically 20 to 30% too narrow, by our tests."], "structure": {"cell": {"a": 4.17, "b": 15.932, "c": 7.523}, "sites": [["La", "4a", 0, 0.0586, 0], ["La", "4a", 0, 0.3421, 0.1132], ["O", "4a", 0, 0.0971, 0.6847], ["Se", "4a", 0, 0.2942, 0.4958], ["Se", "4a", 0, 0.4592, 0.8044]], "relaxed_in": "r²SCAN+rVV10", "before_relaxation": {"source": "a calculated one from the Alexandria database", "space_group": "Cmc2_1", "cell": {"a": 4.164, "b": 16.695, "c": 7.466}, "sites": [["La", "4a", 0, 0.0683, 0], ["La", "4a", 0, 0.3406, 0.1122], ["O", "4a", 0, 0.1106, 0.7039], ["Se", "4a", 0, 0.2938, 0.5065], ["Se", "4a", 0, 0.4649, 0.8108]]}}, "values": {"formation_energy_eV_per_atom": -2.849, "energy_above_hull_meV_per_atom": 47, "cohesive_energy_eV_per_atom": 6.19, "band_gap_eV": 2.26, "gap_is_direct": false, "least_direct_gap_eV": 2.49, "density_g_per_cm3": 6.0, "volume_Å3_per_atom": 24.99, "magnetic_order": "none", "dimensions_of_bonding": 3, "is_polar": true, "nearest_neighbours_Å": {"La–O": 2.36, "La–Se": 2.98}, "neighbours": {"La1": "2 O at 2.45 and 2.84 Å and 6 Se (2 at 3.00, 2 at 3.11 and 2 at 3.14 Å)", "La2": "2 O at 2.36 Å (124° apart) and 5 Se (2 at 2.98, 2 at 3.14 and 1 at 3.48 Å) [distorted LaO₂Se₅ pentagonal bipyramid]", "O": "4 La (2 at 2.36, 1 at 2.45 and 1 at 2.84 Å)", "Se1": "5 La (1 at 2.98 and 4 at 3.14 Å)", "Se2": "6 La at 2.98 to 3.48 Å"}, "shortest_distances_of_other_pairs_Å": {"La–La": 3.91}, "lowest_mixture_of_other_formulas": [{"formula": "La10OSe14", "space_group": "I4_1/acd", "share_of_atoms": 0.556, "formation_energy_eV_per_atom": -2.469, "structure_is_from": "the Materials Project"}, {"formula": "La2O2Se", "space_group": "P-3m1", "share_of_atoms": 0.444, "formation_energy_eV_per_atom": -3.43, "structure_is_from": "the Materials Project"}], "energy_above_that_mixture_meV_per_atom": 47}, "notes_on_the_results": {"notes": ["Through its 2 O and 6 Se, La1 shares faces with 8 La, an edge with 1 La, and corners with 8 La. Through its 2 O and 5 Se, La2 shares faces with 4 La, edges with 3 La, and corners with 10 La.", "Another structure of this formula, one from the Materials Project in space group P2_1/c, lies 47 meV per atom below the crystal. That structure has a formation energy of −2.897 eV per atom and 24.4 Å³ per atom, and is listed with 20 atoms in its primitive cell. On its own mesh of k-points, that structure's gap is 2.5 eV in r²SCAN+rVV10.", "No moments survive from a start with parallel spins.", "The band gap is indirect, from a point near k = (0.25, 0.95, 0.33) to the zone-boundary point k = (0, 1, 0). The least direct gap lies at the zone-boundary point k = (0, 1, 0). Here k is in the reciprocal axes of the conventional cell."], "on_the_method": {"known_error": "On compounds with a large volume per atom in our tests, it missed measured formation enthalpies by 0.06 eV per atom and volumes by 1.7% on average. Its competing phases and elements may have used any of our builds. Put on one zero, their energies agreed within 0.13 meV per atom in nine of ten, but about one magnetic run in fifty ended in another state."}}, "run_times": {"relaxation_and_ground_state": ["The learned potential PET-MAD, first guess at the structure, which DFT may not use (10 atoms): 13 s on 4 vCPUs (AMD EPYC).", "r²SCAN+rVV10 single point, 2 runs (10 atoms): 14 s (160 k-points) and 29 s (40 k-points, spin-polarised) on 4 vCPUs.", "r²SCAN+rVV10 relaxation, 2 runs (10 atoms): 9 s (48 k-points, 2 steps) and 34 s (40 k-points, 9 steps) on 4 vCPUs.", "r²SCAN+rVV10 single point with band energies (10 atoms, 48 k-points, bands at 66 k-points): 16 s on 16 vCPUs (Intel Xeon).", "r²SCAN+rVV10 single point with band energies, 2 runs (10 atoms, 48 k-points): 11 s (bands at 23 k-points) and 12 s (bands at 15 k-points) on 4 vCPUs (AMD EPYC).", "Together these used 12 vCPU-minutes."]}}